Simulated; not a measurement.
{"material": "amorphous La₀.₈Zr₀.₂O₁.₆ on Si₃Ge", "family": "amorphous insulators on silicon, germanium and other cubic channels", "design": {"channel": "Si3Ge", "host": "La", "guest": "Zr", "share": 0.2, "nitrogen": 0}, "what": "one periodic stack of amorphous La₀.₈Zr₀.₂O₁.₆ and Si₃Ge(001), with two interfaces", "formula": "La32Zr8Ge24O80Si64", "method": "A stack is periodic, with two abrupt interfaces on Si₃Ge(001), and has no native oxide, interlayer, hydrogen or fixed charge. The insulator has just enough extra anions to take the electrons of the faces' cut bonds. The channel is an unstrained, ordered cell of eight atoms, and not a random alloy. The insulator was melted and quenched between the faces by the learned potential PET-MAD, with every mass set to 25 u, under restraints that keep the channel whole, its back bonds free of anions, the anions apart and the film unpolarised. Then r²SCAN relaxed it for up to about eight steps at one k-point, with the channel's inner planes held, and lined up the two sides by the potentials at their atoms. The insulator's edges are medians over 6 cells of the glass alone, which PET-MAD quenched and r²SCAN relaxed. They are from PBE0 with 1/ε∞ of exact exchange, in one snapshot of PET-MAD's zero-point and 300 K vibrations. The channel's edges are HSE06's at r²SCAN's lattice, with the valence edge raised as spin–orbit coupling raises r²SCAN's. The code is our DFT code, but for the channel's lattice and spin–orbit shift and the glass's ε∞, which are VASP's.", "check_against_measurements": {"summary": "This method failed its check, against internal photoemission from one group on 12 channels and photoemission from seven groups on silicon. Between channels, a change in the insulator's conduction edge over the channel's valence edge was 0.68 eV off (root mean square), where 0.5 was allowed and predicting no change gives 0.70. A change of insulator was 0.69 eV off for electrons, against 0.64, and 0.87 for holes, against 0.92. Without silica, both were about twice as far off as predicting no change. Against internal photoemission, the conduction edges of insulators other than silica lay 0.5 eV too low on silicon, on average, and 0.5 eV too high on germanium. Barriers for holes were 0.7 eV too high on average, and Al₂O₃'s and HfO₂'s on silicon 0.9 to 2.3 eV too high. Nine of the alloy channels weren't compared, SiGe among them. The channel's gap, which the barrier for electrons subtracts, is unchecked, as are the density, the permittivity and the bonds.", "properties": {}}, "caveats": ["The potential feels no long-range field, and it sets where the ions near the interface end up, and so the interface's dipole. Melting eight pairs again in r²SCAN moved their mean barriers by up to 0.7 eV, and the standard errors leave that out.", "A stack has a gap if r²SCAN gives it over 0.3 eV at its one k-point. The others are averaged in, and the mean is unsound if they are the majority.", "By our own rule, a cell is partly crystallised if its cations' strongest Bragg peak is over half a perfect crystal's. Glassy ones have 0.15 to 0.4 of it, and some lie between.", "The hybrid's gaps of these glasses can miss those of real films by about 2 eV either way. Silica's is 9.9 eV against a measured 8.9 (Afanas'ev and Stesmans, 2000)."], "against_photoemission": "This very pair wasn't compared. In the check's AlLaO₃ on Si, the insulator's conduction edge over the channel's valence edge is within 0.1 eV of one group's measured value, and the barrier for holes is 0.36 eV above what follows from that group's gap of the insulator. In the check's LaLuO₃ on Si, the insulator's conduction edge over the channel's valence edge is 0.12 eV below one group's measured value, and the barrier for holes is 0.21 eV above what follows from that group's gap of the insulator. In the check's LaScO₃ on Si, the insulator's conduction edge over the channel's valence edge is 0.18 eV below one group's measured value, and the barrier for holes is within 0.1 eV of what follows from that group's gap of the insulator. This design may miss by another amount.", "this_stack": {"electron_barrier_ev": 2.188, "hole_barrier_ev": 2.371, "r2scan_gap_at_one_k_point_ev": 0.6}, "mean_of_all_stacks": {"electron_barrier_ev": 2.069, "hole_barrier_ev": 2.49, "percent_with_a_gap": 100.0}, "partly_crystallised": false, "strongest_bragg_peak_of_the_cations": 0.313, "mean_atom_of_the_channel_faces": {"bonds_to_insulator_anions": 2.0, "bonds_to_insulator_cations": 0.0, "bonds_along_the_face": 0.0, "share_with_under_four_bonds": 0.062}, "largest_force_left_ev_angstrom": 0.073, "quench_ps": 13.8, "structure_from_learned_potential": {"lattice_angstrom": [[10.99, 0.0, 0.0], [0.0, 10.99, 0.0], [0.0, 0.0, 31.622]], "sites_fractional": [["Si", 0.977, 0.977, 0.4378], ["Si", 0.2769, 0.2584, 0.4419], ["Si", 0.0245, 0.5138, 0.4389], ["Si", 0.2318, 0.7189, 0.4395], ["Si", 0.5281, 0.0189, 0.4309], ["Si", 0.7206, 0.2377, 0.434], ["Si", 0.4753, 0.4827, 0.4333], ["Si", 0.7684, 0.7643, 0.4361], ["Ge", 0.1291, 0.3661, 0.3966], ["Si", 0.3786, 0.127, 0.3931], ["Ge", 0.1245, 0.8681, 0.3963], ["Si", 0.3687, 0.6231, 0.3918], ["Ge", 0.6167, 0.3749, 0.3899], ["Si", 0.8754, 0.1277, 0.3949], ["Ge", 0.6281, 0.8683, 0.3905], ["Si", 0.882, 0.6225, 0.3948], ["Si", 0.9999, 0.249, 0.3501], ["Ge", 0.2493, 0.9991, 0.3502], ["Si", 0.9995, 0.7488, 0.3489], ["Ge", 0.2467, 0.4955, 0.3479], ["Si", 0.4957, 0.2474, 0.3465], ["Ge", 0.7536, 0.0023, 0.3476], ["Si", 0.4964, 0.7464, 0.3482], ["Ge", 0.7527, 0.5027, 0.3489], ["Si", 0.1236, 0.1264, 0.3041], ["Si", 0.3764, 0.3736, 0.3041], ["Si", 0.1236, 0.6264, 0.3041], ["Si", 0.3764, 0.8736, 0.3041], ["Si", 0.6236, 0.1264, 0.3041], ["Si", 0.8764, 0.3736, 0.3041], ["Si", 0.6236, 0.6264, 0.3041], ["Si", 0.8764, 0.8736, 0.3041], ["Si", 0.9986, 0.0014, 0.2616], ["Si", 0.2514, 0.2486, 0.2616], ["Si", 0.9986, 0.5014, 0.2616], ["Si", 0.2514, 0.7486, 0.2616], ["Si", 0.4986, 0.0014, 0.2616], ["Si", 0.7514, 0.2486, 0.2616], ["Si", 0.4986, 0.5014, 0.2616], ["Si", 0.7514, 0.7486, 0.2616], ["Ge", 0.1236, 0.3736, 0.2182], ["Si", 0.3764, 0.1264, 0.2182], ["Ge", 0.1236, 0.8736, 0.2182], ["Si", 0.3764, 0.6264, 0.2182], ["Ge", 0.6236, 0.3736, 0.2182], ["Si", 0.8764, 0.1264, 0.2182], ["Ge", 0.6236, 0.8736, 0.2182], ["Si", 0.8764, 0.6264, 0.2182], ["Si", 0.9986, 0.2486, 0.1738], ["Ge", 0.2514, 0.0014, 0.1738], ["Si", 0.9986, 0.7486, 0.1738], ["Ge", 0.2514, 0.5014, 0.1738], ["Si", 0.4986, 0.2486, 0.1738], ["Ge", 0.7514, 0.0014, 0.1738], ["Si", 0.4986, 0.7486, 0.1738], ["Ge", 0.7514, 0.5014, 0.1738], ["Si", 0.1236, 0.1264, 0.1303], ["Si", 0.3764, 0.3736, 0.1303], ["Si", 0.1236, 0.6264, 0.1303], ["Si", 0.3764, 0.8736, 0.1303], ["Si", 0.6236, 0.1264, 0.1303], ["Si", 0.8764, 0.3736, 0.1303], ["Si", 0.6236, 0.6264, 0.1303], ["Si", 0.8764, 0.8736, 0.1303], ["Si", 0.9968, 0.0031, 0.0868], ["Si", 0.2556, 0.2449, 0.0862], ["Si", 0.0028, 0.4987, 0.0875], ["Si", 0.2494, 0.7512, 0.0898], ["Si", 0.498, 0.002, 0.0893], ["Si", 0.7471, 0.2501, 0.0855], ["Si", 0.5008, 0.4981, 0.0869], ["Si", 0.7552, 0.7457, 0.0873], ["Ge", 0.1339, 0.3774, 0.0409], ["Si", 0.3954, 0.1361, 0.0444], ["Ge", 0.1294, 0.8792, 0.046], ["Si", 0.374, 0.6283, 0.0479], ["Ge", 0.6147, 0.3687, 0.0395], ["Si", 0.8675, 0.1185, 0.041], ["Ge", 0.6182, 0.8672, 0.0472], ["Si", 0.8835, 0.6238, 0.0439], ["Si", 0.9694, 0.2773, 0.0089], ["Ge", 0.279, 0.9914, 0.003], ["Si", 0.0255, 0.7369, 0.0043], ["Ge", 0.2467, 0.5332, 0.9959], ["Si", 0.525, 0.2452, 0.9829], ["Ge", 0.7163, 0.0021, 0.9965], ["Si", 0.4785, 0.7607, 0.0045], ["Ge", 0.7685, 0.4867, 0.9981], ["La", 0.3409, 0.5588, 0.6305], ["La", 0.5989, 0.0109, 0.7792], ["La", 0.5648, 0.3813, 0.7266], ["O", 0.3163, 0.5191, 0.9461], ["O", 0.3595, 0.0296, 0.7749], ["La", 0.9458, 0.2195, 0.5096], ["Zr", 0.9763, 0.5911, 0.8302], ["O", 0.3983, 0.5758, 0.8467], ["La", 0.0637, 0.0206, 0.6341], ["O", 0.7336, 0.8112, 0.6723], ["O", 0.0033, 0.3619, 0.7276], ["O", 0.8478, 0.5305, 0.7865], ["O", 0.8495, 0.7261, 0.8446], ["O", 0.3958, 0.2386, 0.5567], ["Zr", 0.3314, 0.5841, 0.7852], ["O", 0.5184, 0.4135, 0.6534], ["O", 0.8805, 0.3667, 0.9831], ["O", 0.7213, 0.7254, 0.4835], ["O", 0.1421, 0.2884, 0.9137], ["O", 0.8685, 0.8731, 0.4478], ["O", 0.5095, 0.5604, 0.7638], ["Zr", 0.0351, 0.231, 0.864], ["O", 0.2269, 0.4992, 0.5604], ["O", 0.5876, 0.2292, 0.7958], ["O", 0.3849, 0.8673, 0.9855], ["O", 0.1689, 0.9279, 0.5692], ["O", 0.4705, 0.0259, 0.6741], ["O", 0.7403, 0.5541, 0.9484], ["O", 0.9651, 0.1777, 0.8057], ["O", 0.9655, 0.4514, 0.4801], ["O", 0.7976, 0.0173, 0.7604], ["La", 0.8505, 0.885, 0.5316], ["La", 0.784, 0.3296, 0.8116], ["O", 0.6202, 0.1779, 0.6057], ["Zr", 0.2513, 0.1003, 0.5504], ["O", 0.8778, 0.1246, 0.6572], ["La", 0.5855, 0.1046, 0.5334], ["La", 0.4237, 0.2276, 0.6341], ["O", 0.2758, 0.8025, 0.8861], ["La", 0.537, 0.5022, 0.9107], ["O", 0.7505, 0.305, 0.4784], ["La", 0.7683, 0.5069, 0.5104], ["O", 0.6245, 0.1274, 0.4479], ["O", 0.8944, 0.4714, 0.6479], ["La", 0.923, 0.7076, 0.6319], ["O", 0.767, 0.3215, 0.7361], ["La", 0.1608, 0.7133, 0.5479], ["O", 0.2798, 0.3991, 0.7918], ["O", 0.9423, 0.6847, 0.5564], ["O", 0.6982, 0.5441, 0.7046], ["La", 0.1767, 0.7401, 0.7052], ["O", 0.7993, 0.0923, 0.5348], ["O", 0.9979, 0.8647, 0.6802], ["La", 0.5689, 0.7097, 0.7051], ["La", 0.2107, 0.8998, 0.8157], ["La", 0.7257, 0.9979, 0.6322], ["O", 0.2821, 0.5548, 0.7188], ["La", 0.0683, 0.4, 0.5973], ["O", 0.4461, 0.0713, 0.8913], ["La", 0.7192, 0.3689, 0.6136], ["O", 0.0461, 0.9073, 0.8756], ["O", 0.5273, 0.5411, 0.4771], ["O", 0.4952, 0.9602, 0.4759], ["O", 0.1434, 0.6148, 0.8114], ["O", 0.9698, 0.6398, 0.7127], ["La", 0.4639, 0.8591, 0.909], ["La", 0.7898, 0.7399, 0.9188], ["La", 0.3701, 0.8952, 0.6182], ["O", 0.1512, 0.1389, 0.7103], ["O", 0.5351, 0.7051, 0.9619], ["La", 0.8884, 0.9754, 0.831], ["O", 0.8733, 0.1628, 0.8827], ["Zr", 0.1149, 0.7961, 0.915], ["O", 0.1993, 0.1322, 0.8533], ["O", 0.032, 0.8862, 0.7809], ["O", 0.4045, 0.9916, 0.5515], ["La", 0.8663, 0.8203, 0.7345], ["O", 0.7246, 0.9454, 0.9428], ["O", 0.0116, 0.0179, 0.4853], ["O", 0.594, 0.3147, 0.9433], ["O", 0.3916, 0.2358, 0.7166], ["O", 0.9698, 0.8059, 0.9628], ["O", 0.6433, 0.9013, 0.5598], ["O", 0.2353, 0.2021, 0.4868], ["O", 0.3839, 0.2362, 0.9675], ["Zr", 0.2948, 0.1758, 0.9142], ["O", 0.5996, 0.1123, 0.9792], ["La", 0.206, 0.3592, 0.7181], ["O", 0.3769, 0.3744, 0.4533], ["La", 0.6618, 0.1333, 0.9015], ["O", 0.3079, 0.7646, 0.7695], ["O", 0.6507, 0.8036, 0.7653], ["La", 0.4976, 0.7857, 0.5162], ["O", 0.6686, 0.4539, 0.8541], ["O", 0.8692, 0.3773, 0.5604], ["O", 0.373, 0.3218, 0.8805], ["O", 0.1357, 0.6551, 0.9817], ["O", 0.0469, 0.6435, 0.8925], ["La", 0.9356, 0.1612, 0.7281], ["La", 0.4064, 0.4297, 0.5301], ["O", 0.1402, 0.6626, 0.6281], ["Zr", 0.3189, 0.0579, 0.7132], ["O", 0.0893, 0.2021, 0.5657], ["La", 0.3781, 0.2307, 0.8144], ["O", 0.2677, 0.1006, 0.6152], ["O", 0.6776, 0.9934, 0.8455], ["O", 0.8949, 0.9083, 0.6018], ["O", 0.9985, 0.4107, 0.8499], ["O", 0.2347, 0.3739, 0.6434], ["O", 0.2298, 0.021, 0.9502], ["O", 0.2924, 0.7573, 0.4842], ["O", 0.3984, 0.7297, 0.6648], ["O", 0.6107, 0.4596, 0.5591], ["La", 0.2243, 0.4833, 0.8798], ["O", 0.379, 0.7099, 0.5716], ["La", 0.6504, 0.6405, 0.8165], ["Zr", 0.8727, 0.4843, 0.7138], ["O", 0.1249, 0.6188, 0.455], ["O", 0.239, 0.9252, 0.6775], ["O", 0.607, 0.7185, 0.883]]}, "structure_after_r2scan": {"lattice_angstrom": [[10.99, 0.0, 0.0], [0.0, 10.99, 0.0], [0.0, 0.0, 31.622]], "sites_fractional": [["Si", 0.9755, 0.9815, 0.4361], ["Si", 0.277, 0.2616, 0.4404], ["Si", 0.0226, 0.5164, 0.4367], ["Si", 0.2317, 0.7201, 0.4379], ["Si", 0.5283, 0.0223, 0.4297], ["Si", 0.7212, 0.2413, 0.4323], ["Si", 0.4759, 0.4824, 0.4321], ["Si", 0.7681, 0.7683, 0.4348], ["Ge", 0.1287, 0.3681, 0.3957], ["Si", 0.3782, 0.1287, 0.3925], ["Ge", 0.1246, 0.8716, 0.396], ["Si", 0.3697, 0.6242, 0.3912], ["Ge", 0.6164, 0.3763, 0.3884], ["Si", 0.8757, 0.1313, 0.3937], ["Ge", 0.626, 0.8698, 0.39], ["Si", 0.8804, 0.6252, 0.3937], ["Si", 0.0009, 0.2502, 0.349], ["Ge", 0.25, 0.0001, 0.3495], ["Si", 0.0005, 0.7504, 0.3485], ["Ge", 0.248, 0.4966, 0.3473], ["Si", 0.4957, 0.2474, 0.3458], ["Ge", 0.7539, 0.0031, 0.3473], ["Si", 0.4966, 0.7468, 0.3476], ["Ge", 0.7531, 0.504, 0.348], ["Si", 0.1236, 0.1264, 0.3041], ["Si", 0.3764, 0.3736, 0.3041], ["Si", 0.1236, 0.6264, 0.3041], ["Si", 0.3764, 0.8736, 0.3041], ["Si", 0.6236, 0.1264, 0.3041], ["Si", 0.8764, 0.3736, 0.3041], ["Si", 0.6236, 0.6264, 0.3041], ["Si", 0.8764, 0.8736, 0.3041], ["Si", 0.9986, 0.0014, 0.2616], ["Si", 0.2514, 0.2486, 0.2616], ["Si", 0.9986, 0.5014, 0.2616], ["Si", 0.2514, 0.7486, 0.2616], ["Si", 0.4986, 0.0014, 0.2616], ["Si", 0.7514, 0.2486, 0.2616], ["Si", 0.4986, 0.5014, 0.2616], ["Si", 0.7514, 0.7486, 0.2616], ["Ge", 0.1236, 0.3736, 0.2182], ["Si", 0.3764, 0.1264, 0.2182], ["Ge", 0.1236, 0.8736, 0.2182], ["Si", 0.3764, 0.6264, 0.2182], ["Ge", 0.6236, 0.3736, 0.2182], ["Si", 0.8764, 0.1264, 0.2182], ["Ge", 0.6236, 0.8736, 0.2182], ["Si", 0.8764, 0.6264, 0.2182], ["Si", 0.9986, 0.2486, 0.1738], ["Ge", 0.2514, 0.0014, 0.1738], ["Si", 0.9986, 0.7486, 0.1738], ["Ge", 0.2514, 0.5014, 0.1738], ["Si", 0.4986, 0.2486, 0.1738], ["Ge", 0.7514, 0.0014, 0.1738], ["Si", 0.4986, 0.7486, 0.1738], ["Ge", 0.7514, 0.5014, 0.1738], ["Si", 0.1236, 0.1264, 0.1303], ["Si", 0.3764, 0.3736, 0.1303], ["Si", 0.1236, 0.6264, 0.1303], ["Si", 0.3764, 0.8736, 0.1303], ["Si", 0.6236, 0.1264, 0.1303], ["Si", 0.8764, 0.3736, 0.1303], ["Si", 0.6236, 0.6264, 0.1303], ["Si", 0.8764, 0.8736, 0.1303], ["Si", 0.9965, 0.0032, 0.0869], ["Si", 0.2555, 0.2454, 0.0863], ["Si", 0.0027, 0.4985, 0.0868], ["Si", 0.2482, 0.753, 0.0895], ["Si", 0.4967, 0.0029, 0.0894], ["Si", 0.7452, 0.2524, 0.0854], ["Si", 0.5004, 0.4986, 0.0869], ["Si", 0.7551, 0.7467, 0.0873], ["Ge", 0.139, 0.3797, 0.0396], ["Si", 0.3957, 0.1382, 0.0442], ["Ge", 0.1285, 0.8817, 0.0452], ["Si", 0.3759, 0.6314, 0.0478], ["Ge", 0.614, 0.3718, 0.0386], ["Si", 0.8658, 0.1187, 0.0409], ["Ge", 0.6193, 0.8697, 0.0473], ["Si", 0.8835, 0.6262, 0.0434], ["Si", 0.966, 0.2845, 0.0115], ["Ge", 0.2792, 0.9948, 0.0029], ["Si", 0.0242, 0.7396, 0.004], ["Ge", 0.2476, 0.541, 0.9956], ["Si", 0.5194, 0.2473, 0.9844], ["Ge", 0.7111, 0.0065, 0.9964], ["Si", 0.4794, 0.7656, 0.0041], ["Ge", 0.7669, 0.4911, 0.9981], ["La", 0.3361, 0.5692, 0.6317], ["La", 0.595, 0.0127, 0.7805], ["La", 0.561, 0.3883, 0.7255], ["O", 0.3139, 0.5255, 0.9456], ["O", 0.3595, 0.039, 0.7737], ["La", 0.9434, 0.226, 0.5095], ["Zr", 0.974, 0.5963, 0.8293], ["O", 0.3937, 0.5811, 0.846], ["La", 0.0646, 0.0298, 0.6333], ["O", 0.7339, 0.8205, 0.6712], ["O", 0.0014, 0.3691, 0.7295], ["O", 0.8424, 0.5388, 0.7856], ["O", 0.8466, 0.7294, 0.8459], ["O", 0.3967, 0.2492, 0.5534], ["Zr", 0.3309, 0.5923, 0.7846], ["O", 0.5098, 0.425, 0.6519], ["O", 0.8795, 0.3696, 0.9841], ["O", 0.7216, 0.7307, 0.4822], ["O", 0.1386, 0.2945, 0.9134], ["O", 0.868, 0.8772, 0.4453], ["O", 0.5105, 0.5679, 0.7624], ["Zr", 0.0306, 0.2371, 0.8638], ["O", 0.2253, 0.5104, 0.5602], ["O", 0.5876, 0.2292, 0.7973], ["O", 0.3848, 0.871, 0.9852], ["O", 0.1678, 0.9383, 0.5663], ["O", 0.4691, 0.0378, 0.6714], ["O", 0.7374, 0.5532, 0.948], ["O", 0.9682, 0.1789, 0.8058], ["O", 0.9632, 0.4539, 0.4777], ["O", 0.7945, 0.026, 0.761], ["La", 0.8511, 0.8908, 0.5312], ["La", 0.7809, 0.3335, 0.8111], ["O", 0.6239, 0.193, 0.6049], ["Zr", 0.2507, 0.1069, 0.5486], ["O", 0.8816, 0.1318, 0.6576], ["La", 0.5866, 0.1136, 0.5327], ["La", 0.4229, 0.2366, 0.6321], ["O", 0.2735, 0.8137, 0.8853], ["La", 0.5318, 0.5016, 0.9095], ["O", 0.7482, 0.3095, 0.4766], ["La", 0.7667, 0.5131, 0.5096], ["O", 0.6264, 0.13, 0.4451], ["O", 0.9024, 0.4757, 0.6476], ["La", 0.9234, 0.7173, 0.6322], ["O", 0.7633, 0.3282, 0.7354], ["La", 0.1611, 0.7219, 0.5481], ["O", 0.2884, 0.4047, 0.7886], ["O", 0.9433, 0.6938, 0.556], ["O", 0.6984, 0.543, 0.6971], ["La", 0.1729, 0.7528, 0.707], ["O", 0.7982, 0.0973, 0.5325], ["O", 0.9964, 0.876, 0.6809], ["La", 0.5724, 0.7131, 0.7033], ["La", 0.2081, 0.9139, 0.8165], ["La", 0.7279, 0.0098, 0.6317], ["O", 0.28, 0.5668, 0.7176], ["La", 0.0656, 0.406, 0.5964], ["O", 0.441, 0.0785, 0.8898], ["La", 0.7162, 0.3884, 0.615], ["O", 0.0419, 0.915, 0.8762], ["O", 0.5319, 0.5405, 0.4751], ["O", 0.4947, 0.9676, 0.4751], ["O", 0.141, 0.6109, 0.8093], ["O", 0.9655, 0.6481, 0.7121], ["La", 0.4628, 0.8659, 0.9082], ["La", 0.7818, 0.7428, 0.9198], ["La", 0.3696, 0.904, 0.6181], ["O", 0.1517, 0.1494, 0.709], ["O", 0.5385, 0.7117, 0.9617], ["La", 0.8836, 0.9806, 0.8316], ["O", 0.864, 0.1731, 0.8806], ["Zr", 0.1131, 0.8027, 0.9147], ["O", 0.1982, 0.141, 0.8531], ["O", 0.0306, 0.8894, 0.7815], ["O", 0.406, 0.9991, 0.5509], ["La", 0.8635, 0.8301, 0.7343], ["O", 0.7225, 0.9495, 0.9434], ["O", 0.0094, 0.0235, 0.4833], ["O", 0.5896, 0.3159, 0.9439], ["O", 0.3912, 0.2457, 0.7138], ["O", 0.9679, 0.8078, 0.9624], ["O", 0.6445, 0.9096, 0.5588], ["O", 0.2327, 0.2013, 0.4842], ["O", 0.3792, 0.2453, 0.9671], ["Zr", 0.2912, 0.1831, 0.9146], ["O", 0.5947, 0.1138, 0.9791], ["La", 0.2043, 0.3692, 0.7176], ["O", 0.3764, 0.3767, 0.4521], ["La", 0.6566, 0.1407, 0.9016], ["O", 0.3043, 0.7732, 0.7713], ["O", 0.6507, 0.8079, 0.7645], ["La", 0.4983, 0.7955, 0.517], ["O", 0.6626, 0.4564, 0.8532], ["O", 0.8648, 0.3851, 0.5598], ["O", 0.3721, 0.3303, 0.8813], ["O", 0.1349, 0.6589, 0.9814], ["O", 0.0516, 0.6499, 0.8906], ["La", 0.9373, 0.1675, 0.7285], ["La", 0.4081, 0.4444, 0.5308], ["O", 0.1409, 0.6836, 0.6279], ["Zr", 0.3198, 0.0696, 0.7119], ["O", 0.0882, 0.2092, 0.5642], ["La", 0.3796, 0.2378, 0.8154], ["O", 0.2664, 0.1102, 0.6132], ["O", 0.6725, 0.9925, 0.8472], ["O", 0.8955, 0.918, 0.6011], ["O", 0.9948, 0.4159, 0.8489], ["O", 0.2298, 0.3834, 0.6428], ["O", 0.229, 0.0276, 0.9506], ["O", 0.2931, 0.7569, 0.4825], ["O", 0.4028, 0.7408, 0.6646], ["O", 0.6108, 0.4781, 0.559], ["La", 0.2193, 0.4895, 0.879], ["O", 0.3803, 0.7175, 0.5709], ["La", 0.6499, 0.6471, 0.8164], ["Zr", 0.8726, 0.4898, 0.7132], ["O", 0.1237, 0.6209, 0.4519], ["O", 0.2387, 0.9358, 0.6775], ["O", 0.6014, 0.7239, 0.8822]]}, "definitions": "The barrier for holes is the channel's valence edge less the insulator's, and that for electrons is the insulator's conduction edge less the channel's. By our own rule, the glass's valence edge passes over one filled level for every 20 anions, which in oxides usually puts it 0.2 to 0.7 eV under the highest, and with nitrogen can put it further. Its conduction edge passes over up to as many empty levels that are spread over fewer than ten atoms.", "run_times": ["r²SCAN and HSE06 on the channel's crystal in our DFT code (8 atoms): 120 s on 16 vCPUs (Intel Xeon).", "melt, quench and vibrations of the glass with PET-MAD, 6 runs (91 atoms): 1,679 to 1,784 s each on 4 vCPUs (AMD EPYC).", "r²SCAN relaxation of the glass in our DFT code, 6 runs (91 atoms): 136 to 759 s each on 16 vCPUs (AMD EPYC, Intel Xeon).", "levels of the glass in our DFT code, once with HSE06 and twice with dielectric-dependent PBE0, 6 runs (91 atoms): 269 to 463 s each on 16 vCPUs (AMD EPYC, Intel Xeon).", "melt and quench of the insulator on the channel with PET-MAD, 10 runs (208 atoms): 804 to 1,732 s each on 16 vCPUs (AMD EPYC, Intel Xeon).", "r²SCAN relaxation of the stack in our DFT code, 10 runs (208 atoms): 160 to 319 s each on 16 vCPUs (AMD EPYC, Intel Xeon)."]}